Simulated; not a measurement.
{"formula": "NaHg6In", "space_group": "Cmmm", "property": "orbital make-up of the electronic states", "method": {"name": "r²SCAN, with Löwdin's projections of the states", "program": "our DFT code", "known_error": "In our tests on 61 crystals, our DFT code and VASP agreed within 0.05 eV on a centre and 1 point on a share nine times in ten, but another choice of orbitals often changes a share by 10 to 60% of itself, and typically moves a centre by 0.1 eV, or by 0.3 for an early metal's d and 0.7 for a metal's p."}, "notes": ["Our DFT code projects the states on free atoms' orbitals, made orthogonal by Löwdin's method, and our own script averages over energy, so counts and shares are approximate.", "A shell's centre is the mean energy of the middle 80% of its filled states, over all its element's atoms, and its marks are the means around their 10% and 90% points. Its count includes its share of the bonds, so a formally empty shell has one too.", "Energies are from the Fermi level, and states are counted down to −17 eV. A shell may have gaps between its marks, so its centre is a mean and needn't be a level. Weight in a distant band can pull a mark far out, and the centre too.", "Densities of states are of both spins, and are converged to about 5%, except beside narrow peaks and in dips. Those at the Fermi level are averaged over about 0.1 eV, so beside a steep edge they take in its tail.", "These states are calculated without spin–orbit coupling, which would split Hg 5d and In 5p."], "caution": "Some of these results are doubtful; see the notes after them.", "values": {"filled_shells": {"Hg 5d": {"electrons_per_atom": 10.0, "centre_eV": -7.25, "lower_mark_eV": -7.9, "upper_mark_eV": -6.6}, "In 5s": {"electrons_per_atom": 1.9, "centre_eV": -4.7, "lower_mark_eV": -8.2, "upper_mark_eV": -1.6}, "In 5p": {"electrons_per_atom": 2.4, "centre_eV": -3.35, "lower_mark_eV": -7.4, "upper_mark_eV": -0.3}}, "states_at_the_fermi_level_per_eV_per_atom": 0.28, "mean_states_per_eV_per_atom_in_ranges_from_the_fermi_level": {"−1.5 to 0 eV": 0.27, "−0.3 to 0 eV": 0.3, "0 to 0.3 eV": 0.31, "0 to 1.5 eV": 0.36}, "shares_at_the_fermi_level_percent": {"In 5p": 28, "Hg 5d": 2, "In 5s": 1, "the rest": 69}, "states_at_the_fermi_level_per_eV_per_atom_of_its_element": {"Hg 5d": 0.007, "In 5s": 0.028, "In 5p": 0.64}}, "structure": {"cell": {"a": 8.987, "b": 9.67, "c": 4.649}, "sites": [["Na", "2a", 0, 0, 0], ["Hg", "4e", 0.25, 0.25, 0], ["Hg", "4h", 0.2515, 0, 0.5], ["Hg", "4j", 0, 0.2379, 0.5], ["In", "2b", 0.5, 0, 0]], "relaxed_in": "r²SCAN", "starting_structure": "a calculated one from the Alexandria database"}, "ground_state": {"method": "r²SCAN", "program": "our DFT code", "energy_above_hull_meV_per_atom": 14, "magnetic_order": "none"}, "notes_on_the_results": {"notes": ["Within 1.5 eV of the Fermi level the density of states, per eV and atom and averaged over about 0.1 eV, is highest (0.48) at +1.45 eV. Within 1.5 eV of the Fermi level it is lowest (0.21) at −1.05 eV.", "The rest of the states lies in shells that aren't named, such as most elements' outer s, or in no orbital, as between the atoms. At the Fermi level it is so large that the named shells are a poor description. Most metals' empty p shells aren't projected on, so their neighbours' counts and shares take in part of that weight."]}, "run_times": {"this_property": ["Our DFT code, r²SCAN single point with density of states (8 atoms, 288 k-points, 1,400-point k-mesh for the density of states): 36 s on 16 vCPUs (Intel Xeon)."]}}